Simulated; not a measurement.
{"formula": "NbPd3", "space_group": "Pmmn", "property": "plasma frequency and Fermi velocity", "method": {"name": "r²SCAN", "program": "The DFT code and BoltzTraP2 26.3.1", "known_error": "In our tests on 28 metals, its plasma frequencies missed the measured ones by 13% in the median and were mostly too high, most of all in the magnets Fe and FeSn, at 1.7 and 2.6 times the measured."}, "notes": ["BoltzTraP2 interpolated the bands from 112 irreducible k-points. The sums over the Fermi surface are at 300 K, without spin–orbit coupling. The plasma frequency is Drude's, unscreened. All electrons are taken to have one mean free path λ, which isn't calculated. Correlations that make electrons heavier are left out."], "structure": {"origin_choice": 2, "cell": {"a": 5.512, "b": 13.667, "c": 4.868}, "sites": [["Nb", "2a", 0.25, 0.25, 0.0126], ["Nb", "4e", 0.25, 0.5855, 0.664], ["Pd", "2b", 0.25, 0.75, 0.9767], ["Pd", "4e", 0.25, 0.0842, 0.3409], ["Pd", "4f", 0.0017, 0.25, 0.5121], ["Pd", "8g", 0.0012, 0.0827, 0.8381]], "relaxed_in": "r²SCAN", "starting_structure": "a calculated one from the Materials Project"}, "values": {"plasma_frequency_eV": 3.11, "rms_fermi_velocity_1e5_m_per_s": 3.79, "resistivity_times_mean_free_path_1e-16_ohm_m2": 20.2, "lowest_plasma_frequency_eV": 1.77, "highest_plasma_frequency_eV": 4.56, "resistivity_times_mean_free_path_along_best_axis_1e-16_ohm_m2": 9.75, "resistivity_times_mean_free_path_along_worst_axis_1e-16_ohm_m2": 66.2}, "ground_state": {"method": "r²SCAN", "program": "dft", "energy_above_hull_meV_per_atom": 0, "magnetic_order": "none"}, "notes_on_the_results": {"notes": ["The plasma frequency is 4.56 eV along a, 2.27 along c and 1.77 along b, with a root mean square of 3.11. On their own k-mesh, these sums have 0.39 states per eV and atom at the Fermi level.", "The resistivity times λ is 9.75 × 10⁻¹⁶ Ω m² along a, 32.8 along c and 66.2 along b, with a harmonic mean of 20.2."]}, "run_times": {"this_property": ["r²SCAN single point with band energies, 3 runs (24 atoms, 120 k-points): from 24 s (bands at 48 k-points) to 94 s (bands at 320 k-points) on 16 vCPUs (AMD EPYC), summing to 2.6 min.", "BoltzTraP2, band interpolation and Boltzmann transport, 2 runs (24 atoms, 14 bands): 2 s (112 irreducible k-points) and 3 s (48 irreducible k-points) on 4 vCPUs (AMD EPYC).", "Together these used 42 vCPU-minutes."]}}